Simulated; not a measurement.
{"formula": "K3In3SnS8", "space_group": "R-3m", "property": "orbital make-up of the electronic states", "method": {"name": "r²SCAN+rVV10, with Löwdin's projections of the states", "program": "our DFT code", "known_error": "In our tests on 61 crystals, our DFT code and VASP agreed within 0.05 eV on a centre and 1 point on a share nine times in ten, but another choice of orbitals often changes a share by 10 to 60% of itself, and typically moves a centre by 0.1 eV, or by 0.3 for an early metal's d and 0.7 for a metal's p."}, "notes": ["Our DFT code projects the states on free atoms' orbitals, made orthogonal by Löwdin's method, and our own script averages over energy, so counts and shares are approximate.", "A shell's centre is the mean energy of the middle 80% of its filled states, over all its element's atoms, and its marks are the means around their 10% and 90% points. Its count includes its share of the bonds, so a formally empty shell has one too.", "Energies are from the valence-band top, and states are counted down to −17 eV. A shell may have gaps between its marks, so its centre is a mean and needn't be a level. Weight in a distant band can pull a mark far out, and the centre too.", "The shares of the highest filled and the lowest empty state are means over any states that are degenerate with them. Those within 0.3 eV can differ, since a flatter band nearby can outweigh that state.", "The rest of the states lies in shells that aren't named, such as most elements' outer s, or in no orbital, as between the atoms. Most metals' empty p shells aren't projected on, so their neighbours' counts and shares take in part of that weight.", "These states are calculated without spin–orbit coupling, which would split In 5p and Sn 5p.", "The remaining notes are on the crystal's structure and ground state.", "The gap in r²SCAN+rVV10 is typically 20 to 30% too narrow, by our tests."], "values": {"filled_shells": {"K 3p": {"electrons_per_atom": 6.0, "centre_eV": -12.97, "lower_mark_eV": -13.2, "upper_mark_eV": -12.6}, "In 5s": {"electrons_per_atom": 0.9, "centre_eV": -5.48, "lower_mark_eV": -12.2, "upper_mark_eV": -3.8}, "In 5p": {"electrons_per_atom": 1.6, "centre_eV": null, "lower_mark_eV": null, "upper_mark_eV": -1.4}, "Sn 5s": {"electrons_per_atom": 1.2, "centre_eV": -7.14, "lower_mark_eV": -12.9, "upper_mark_eV": -5.7}, "Sn 5p": {"electrons_per_atom": 2.0, "centre_eV": null, "lower_mark_eV": null, "upper_mark_eV": -1.9}, "S 3p": {"electrons_per_atom": 4.8, "centre_eV": -1.65, "lower_mark_eV": -4.3, "upper_mark_eV": -0.3}}, "shares_within_0.3_eV_of_the_valence_band_top_percent": {"S 3p": 97, "In 5p": 1, "the rest": 3}, "shares_within_0.3_eV_of_the_conduction_band_bottom_percent": {"S 3p": 49, "Sn 5s": 33, "In 5s": 1, "the rest": 16}, "shares_of_the_highest_filled_state_percent": {"S 3p": 98, "the rest": 2}, "shares_of_the_lowest_empty_state_percent": {"S 3p": 47, "Sn 5s": 33, "In 5s": 1, "the rest": 19}}, "structure": {"cell": {"a": 7.618, "c": 22.252}, "sites": [["K", "9d", 0.5, 0, 0.5], ["In", "9e", 0.5, 0, 0], ["Sn", "3a", 0, 0, 0], ["S", "6c", 0, 0, 0.2686], ["S", "18h", 0.1635, 0.8365, 0.0646]], "relaxed_in": "r²SCAN+rVV10", "starting_structure": "a calculated one from the Alexandria database"}, "ground_state": {"method": "r²SCAN+rVV10", "program": "our DFT code", "energy_above_hull_meV_per_atom": 6, "magnetic_order": "none"}, "notes_on_the_results": {"notes": ["Part of In 5p lies far down, among the s bands, which pull its lower mark down to −12.4 eV, and can pull its centre too, which comes out at −5.64 eV, so neither is given as a value.", "Part of Sn 5p lies far down, among the s bands, which pull its lower mark down to −12.2 eV, and can pull its centre too, which comes out at −5.18 eV, so neither is given as a value.", "The highest energy at which K 3p holds most of the states is −12.71 eV, with no empty range between that and the next filled states."]}, "run_times": {"this_property": ["Our DFT code, r²SCAN+rVV10 single point with density of states (15 atoms, 4×4×4 k-mesh, 9×9×9 k-mesh for the density of states): 36 s on 16 vCPUs (Intel Xeon)."]}}